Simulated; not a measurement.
{"formula": "Bi", "space_group": "R-3m", "property": "sound speeds, the Debye temperature, and rough estimates of the thermal conductivity", "method": {"name": "Christoffel's equation for sound, starting from the crystal as relaxed in OFR2", "program": "VASP 6.6.1", "in_general": "The elastic constants, from strained cells in the ground state's own method, give the speeds and the Debye temperature. Cahill's model gives the conductivity of a glass, and Slack's formula a rough one for the crystal, with no scattering calculated and the anharmonicity guessed from Poisson's ratio. In our test on 51 measured crystals, with r²SCAN's elastic constants, Slack's was typically off by a factor of 2.6, either way. The ground state's own program gives the stresses. Our own scripts fit the elastic constants to them, and apply the published formulas."}, "values": {"longitudinal_sound_speed_of_a_polycrystal_in_km/s": null, "shear_sound_speed_of_a_polycrystal_in_km/s": null, "Debye_mean_of_the_sound_speeds_in_km/s": null, "highest_sound_speed_in_any_direction_in_km/s": null, "lowest_sound_speed_in_any_direction_in_km/s": null, "acoustic_impedance_of_a_polycrystal_in_MRayl": null, "Debye_temperature_from_the_elastic_constants_in_K": null, "least_lattice_thermal_conductivity_at_300_K_by_Cahill's_model_in_W/(m_K)": null, "lattice_thermal_conductivity_at_300_K_by_Slack's_formula_in_W/(m_K)": null}, "structure": {"cell": {"a": 4.52, "c": 11.746}, "sites": [["Bi", "6c", 0, 0, 0.2348]], "relaxed_in": "OFR2", "starting_structure": "a measured one from the Crystallography Open Database"}, "notes_on_the_results": {"notes": ["Sound, from the elastic constants by VASP's OFR2: not settled. The energy jumps in a strained cell, as it does where the electrons end in another state, so the stresses give no reliable elastic constants."]}, "run_times": {"this_calculation": ["The learned potential PET-OMat, finite-difference Hessian to precondition DFT's relaxation, 4 runs (2 atoms): 10 to 12 s each on 4 vCPUs (AMD EPYC), summing to 44 s.", "VASP, OFR2 relaxation in a fixed cell for the elastic constants, 4 runs (2 atoms, 18×18×18 k-mesh): from 11 min to 53 min (both of those: 3 steps) on 32 vCPUs, summing to 1.7 h.", "Together these used 54 vCPU-hours."]}}